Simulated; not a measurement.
{"formula": "Pt", "space_group": "Fm-3m", "property": "relaxed structure and ground state", "method": {"name": "PBEsol", "program": "dft", "in_general": "The crystal is relaxed with density functional theory in a plane-wave PAW code, using PBEsol, a GGA functional, with spin. DFT starts from a learned potential's guess (PET-MAD or PET-OMat) where that lies near the starting structure, and from the starting structure too where the guess goes far. A few collinear magnetic orders are tried wherever a moment survives, and the relaxation keeps the starting symmetry unless such an order lowers it. All this is at 0 K, for perfectly ordered crystals, without zero-point energy, spin–orbit coupling, a Hubbard U or long-range dispersion forces."}, "structure": {"cell": {"a": 3.918}, "sites": [["Pt", "4a", 0, 0, 0]], "relaxed_in": "PBEsol", "starting_structure": "a measured one from the Crystallography Open Database", "before_relaxation": {"space_group": "Fm-3m", "cell": {"a": 3.922}, "sites": [["Pt", "4a", 0, 0, 0]]}}, "values": {"volume_Å3_per_atom": 15.04, "density_g_per_cm3": 21.54, "formation_energy_eV_per_atom": 0.0, "band_gap_eV": 0.0, "magnetic_order": "none"}, "measured": ["Measured at an unlisted temperature: a = 3.922 Å (Ochi et al., Inorganic Chemistry, 2013; COD 4334349). The relaxed volume is 0.3% smaller."], "notes_on_the_results": {"notes": ["Relaxed Pt: space group Fm-3m, 1 atom in the primitive cell, 15.04 Å³ per atom, 21.54 g/cm³", "Neighbours: Pt has 12 Pt at 2.77 Å [cuboctahedron].", "Formation energy: 0.000 eV per atom, from fcc Pt (space group Fm-3m).", "Magnetism: no moments. No lower state came from starting with parallel or opposed spins.", "Band gap (PBEsol): none, so it is a metal. The density of states at the Fermi level, averaged over about 0.1 eV, is 1.94 per eV per atom."]}, "run_times": {"this_calculation": ["PBEsol single point, 6 runs: from 1 s (1 atom, 8×8×8 k-mesh, spin-polarised) to 4 s (2 atoms, 2,048 k-points, spin-polarised, light settings) on 4 vCPUs, summing to 11 s.", "PBEsol relaxation, 2 runs (1 atom): 3 s (18×18×18 k-mesh, 6 steps) and 3 s (24×24×24 k-mesh, 4 steps) on 4 vCPUs (AMD EPYC).", "PBEsol single point with band energies (1 atom, 14×14×14 k-mesh, bands at 413 k-points): 2 s on 4 vCPUs (Intel Xeon).", "Together these used 76 vCPU-seconds."]}}